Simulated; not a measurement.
{"formula": "Cs5IF4", "space_group": "C2/m", "property": "orbital make-up of the electronic states", "method": {"name": "r²SCAN+rVV10, with Löwdin's projections of the states", "program": "our DFT code", "known_error": "In our tests on 61 crystals, our DFT code and VASP agreed within 0.05 eV on a centre and 1 point on a share nine times in ten, but another choice of orbitals often changes a share by 10 to 60% of itself, and typically moves a centre by 0.1 eV, or by 0.3 for an early metal's d and 0.7 for a metal's p."}, "notes": ["Our DFT code projects the states on free atoms' orbitals, made orthogonal by Löwdin's method, and our own script averages over energy, so counts and shares are approximate.", "A shell's centre is the mean energy of the middle 80% of its filled states, over all its element's atoms, and its marks are the means around their 10% and 90% points. Its count includes its share of the bonds, so a formally empty shell has one too.", "What a shell has below the lowest energy that is counted, as in the 2s bands of N, O and F, is left out, so its count can be short.", "Energies are from the valence-band top, and states are counted down to −12 eV, or −17 for Cs 5p. A shell may have gaps between its marks, so its centre is a mean and needn't be a level. Weight in a distant band can pull a mark far out, and the centre too.", "The shares of the highest filled and the lowest empty state are means over any states that are degenerate with them. Those within 0.3 eV can differ, since a flatter band nearby can outweigh that state.", "The empty d shell of Cs isn't projected on, so the other atoms' shares take in part of that weight.", "These states are calculated without spin–orbit coupling, which would split Cs 5p and I 5p.", "The remaining notes are on the crystal's structure and ground state.", "The gap of a halide in r²SCAN+rVV10 is typically 25 to 35% too narrow, by our tests.", "With spin–orbit coupling a gap in r²SCAN+rVV10 is usually too narrow, so it needn't be nearer the real one than the gap without."], "caution": "Some of these results are doubtful; see the notes after them.", "structure": {"cell": {"a": 13.311, "b": 4.364, "c": 12.476, "beta": 117.7}, "sites": [["Cs", "2a", 0, 0, 0], ["Cs", "4i", 0.2041, 0, 0.8388], ["Cs", "4i", 0.3814, 0, 0.6668], ["I", "2c", 0, 0, 0.5], ["F", "4i", 0.1879, 0, 0.2357], ["F", "4i", 0.4074, 0, 0.0943]], "relaxed_in": "r²SCAN+rVV10", "starting_structure": "a calculated one from the Alexandria database"}, "values": {"filled_shells": {"Cs 5p": {"electrons_per_atom": 5.9, "centre_eV": -7.33, "lower_mark_eV": -7.8, "upper_mark_eV": -6.6}, "I 5p": {"electrons_per_atom": 5.7, "centre_eV": -0.91, "lower_mark_eV": -1.3, "upper_mark_eV": -0.4}, "F 2p": {"electrons_per_atom": 5.8, "centre_eV": -2.28, "lower_mark_eV": -2.8, "upper_mark_eV": -1.9}}, "shares_within_0.3_eV_of_the_valence_band_top_percent": {"I 5p": 98, "the rest": 2}, "shares_within_0.3_eV_of_the_conduction_band_bottom_percent": {"F 2p": 1, "I 5p": 1, "the rest": 98}, "shares_of_the_highest_filled_state_percent": {"I 5p": 99, "the rest": 1}, "shares_of_the_lowest_empty_state_percent": {"the rest": 100}}, "ground_state": {"method": "r²SCAN+rVV10", "program": "our DFT code", "energy_above_hull_meV_per_atom": 60, "magnetic_order": "none"}, "notes_on_the_results": {"notes": ["The highest energy at which Cs 5p holds most of the states is −6.67 eV, and the next band begins 4.00 eV above that.", "The rest of the states lies in shells that aren't named, such as most elements' outer s, or in no orbital, as between the atoms. At the conduction-band bottom it is so large that the named shells are a poor description. Most metals' empty p shells aren't projected on, so their neighbours' counts and shares take in part of that weight."]}, "run_times": {"this_property": ["Our DFT code, r²SCAN+rVV10 single point with density of states (10 atoms, 6×6×6 k-mesh, 14×14×14 k-mesh for the density of states): 8.0 min on 16 vCPUs (Intel Xeon)."]}}